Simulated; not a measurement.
{"formula": "Ba3Au2Zn", "space_group": "P4/mmm", "property": "orbital make-up of the electronic states", "method": {"name": "r²SCAN, with Löwdin's projections of the states", "program": "our DFT code", "known_error": "In our tests on 61 crystals, our DFT code and VASP agreed within 0.05 eV on a centre and 1 point on a share nine times in ten, but another choice of orbitals often changes a share by 10 to 60% of itself, and typically moves a centre by 0.1 eV, or by 0.3 for an early metal's d and 0.7 for a metal's p."}, "notes": ["Our DFT code projects the states on free atoms' orbitals, made orthogonal by Löwdin's method, and our own script averages over energy, so counts and shares are approximate.", "A shell's centre is the mean energy of the middle 80% of its filled states, over all its element's atoms, and its marks are the means around their 10% and 90% points. Its count includes its share of the bonds, so a formally empty shell has one too.", "In our tests against measurement (in arXiv:1505.05245 and arXiv:2007.11150), r²SCAN put the d states of Zn and Cd 1.6 to 3.2 eV too high.", "Energies are from the Fermi level, and states are counted down to −12 eV, or −17 for Ba 5p and Zn 3d. A shell may have gaps between its marks, so its centre is a mean and needn't be a level. Weight in a distant band can pull a mark far out, and the centre too.", "Densities of states are of both spins, and are converged to about 5%, except beside narrow peaks and in dips. Those at the Fermi level are averaged over about 0.1 eV, so beside a steep edge they take in its tail.", "The rest of the states lies in shells that aren't named, such as most elements' outer s, or in no orbital, as between the atoms. Most metals' empty p shells aren't projected on, so their neighbours' counts and shares take in part of that weight.", "The empty d shell of Ba is projected on for the shares, and not for the counts.", "The d shell of Ba is wide enough to take in part of the neighbours' states, so its weight at the Fermi level can be too high.", "These states are calculated without spin–orbit coupling, which would split Au 5d and Ba 5p."], "values": {"filled_shells": {"Ba 5p": {"electrons_per_atom": 6.0, "centre_eV": -14.25, "lower_mark_eV": -14.6, "upper_mark_eV": -13.9}, "Au 5d": {"electrons_per_atom": 9.9, "centre_eV": -4.53, "lower_mark_eV": -4.8, "upper_mark_eV": -4.2}, "Zn 3d": {"electrons_per_atom": 10.0, "centre_eV": -7.21, "lower_mark_eV": -7.3, "upper_mark_eV": -7.2}}, "states_at_the_fermi_level_per_eV_per_atom": 0.87, "mean_states_per_eV_per_atom_in_ranges_from_the_fermi_level": {"−1.5 to 0 eV": 0.44, "−0.3 to 0 eV": 0.88, "0 to 0.3 eV": 0.88, "0 to 1.5 eV": 0.88}, "shares_at_the_fermi_level_percent": {"Ba 5d": 63, "Au 5d": 2, "the rest": 34}, "states_at_the_fermi_level_per_eV_per_atom_of_its_element": {"Ba 5d": 1.1, "Au 5d": 0.062, "Zn 3d": 0.007}}, "structure": {"cell": {"a": 4.01, "c": 12.12}, "sites": [["Ba", "1a", 0, 0, 0], ["Ba", "2g", 0, 0, 0.3276], ["Au", "2h", 0.5, 0.5, 0.1655], ["Zn", "1d", 0.5, 0.5, 0.5]], "relaxed_in": "r²SCAN", "starting_structure": "a guess, made by putting other elements into a structure that a learned potential had relaxed, and scaling its cell"}, "ground_state": {"method": "r²SCAN", "program": "our DFT code", "energy_above_hull_meV_per_atom": 42, "magnetic_order": "none"}, "notes_on_the_results": {"notes": ["Within 1.5 eV of the Fermi level the density of states, per eV and atom and averaged over about 0.1 eV, is highest (1.51) at +1.40 eV. Within 1.5 eV of the Fermi level it is lowest (0.042) at the lower end of that range.", "The remaining notes are on the crystal's structure and ground state.", "Another structure of this formula, one from Alexandria in space group Pnma, lies 26 meV per atom below the crystal."]}, "run_times": {"this_property": ["Our DFT code, r²SCAN single point with density of states, 2 runs (6 atoms, 243 k-points, 1,536-point k-mesh for the density of states): 80 to 81 s each on 4 vCPUs (Intel Xeon).", "Of these, the runs added for the analysis of the shells (methods run: r²SCAN) used 5.3 vCPU-minutes.", "Of these, the runs added for the analysis of the Fermi level (methods run: r²SCAN) used 5.4 vCPU-minutes.", "A calculation may also rest on runs that weren't added for it."]}}